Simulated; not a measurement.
{"formula": "CsCO2F", "space_group": "P2_1/m", "property": "orbital make-up of the electronic states", "method": {"name": "r²SCAN, with Löwdin's projections of the states", "program": "our DFT code", "known_error": "In our tests on 61 crystals, our DFT code and VASP agreed within 0.05 eV on a centre and 1 point on a share nine times in ten, but another choice of orbitals often changes a share by 10 to 60% of itself, and typically moves a centre by 0.1 eV, or by 0.3 for an early metal's d and 0.7 for a metal's p."}, "notes": ["Our DFT code projects the states on free atoms' orbitals, made orthogonal by Löwdin's method, and our own script averages over energy, so counts and shares are approximate.", "A shell's centre is the mean energy of the middle 80% of its filled states, over all its element's atoms, and its marks are the means around their 10% and 90% points. Its count includes its share of the bonds, so a formally empty shell has one too.", "What a shell has below the lowest energy that is counted, as in the 2s bands of N, O and F, is left out, so its count can be short.", "Energies are from the valence-band top, and states are counted down to −12 eV, or −17 for Cs 5p. A shell may have gaps between its marks, so its centre is a mean and needn't be a level. Weight in a distant band can pull a mark far out, and the centre too.", "The shares of the highest filled and the lowest empty state are means over any states that are degenerate with them. Those within 0.3 eV can differ, since a flatter band nearby can outweigh that state.", "The empty d shell of Cs isn't projected on, so the other atoms' shares take in part of that weight.", "These states are calculated without spin–orbit coupling, which would split Cs 5p.", "The remaining notes are on the crystal's structure and ground state.", "The gap in r²SCAN is typically 20 to 30% too narrow, by our tests."], "caution": "Some of these results are doubtful; see the notes after them.", "structure": {"cell": {"a": 4.977, "b": 5.993, "c": 7.754, "beta": 109.97}, "sites": [["Cs", "2e", 0.0726, 0.25, 0.2742], ["C", "2e", 0.4915, 0.25, 0.7288], ["O", "4f", 0.3994, 0.061, 0.6909], ["F", "2e", 0.7948, 0.25, 0.8483]], "relaxed_in": "r²SCAN", "starting_structure": "a calculated one, made by putting other elements into a structure from the Materials Project or the Crystallography Open Database and relaxing it with the learned potential PET-OMat"}, "values": {"filled_shells": {"Cs 5p": {"electrons_per_atom": 6.0, "centre_eV": -5.57, "lower_mark_eV": -6.2, "upper_mark_eV": -4.6}, "C 2p": {"electrons_per_atom": 1.5, "centre_eV": -5.43, "lower_mark_eV": -7.5, "upper_mark_eV": -3.4}, "O 2p": {"electrons_per_atom": 4.7, "centre_eV": -2.45, "lower_mark_eV": -6.1, "upper_mark_eV": -0.1}, "F 2p": {"electrons_per_atom": 5.5, "centre_eV": -3.91, "lower_mark_eV": -7.8, "upper_mark_eV": -1.8}}, "shares_within_0.3_eV_of_the_valence_band_top_percent": {"O 2p": 91, "F 2p": 7, "the rest": 2}, "shares_within_0.3_eV_of_the_conduction_band_bottom_percent": {"C 2p": 2, "O 2p": 1, "F 2p": 1, "the rest": 95}, "shares_of_the_highest_filled_state_percent": {"O 2p": 91, "F 2p": 8, "the rest": 1}, "shares_of_the_lowest_empty_state_percent": {"C 2p": 2, "F 2p": 1, "O 2p": 1, "the rest": 96}}, "ground_state": {"method": "r²SCAN", "program": "our DFT code", "energy_above_hull_meV_per_atom": 2, "magnetic_order": "none"}, "notes_on_the_results": {"notes": ["The highest energy at which Cs 5p holds most of the states is −5.52 eV, with no empty range between that and the next filled states.", "The rest of the states lies in shells that aren't named, such as most elements' outer s, or in no orbital, as between the atoms. At the conduction-band bottom it is so large that the named shells are a poor description. Most metals' empty p shells aren't projected on, so their neighbours' counts and shares take in part of that weight."]}, "run_times": {"this_property": ["Our DFT code, r²SCAN single point with density of states (10 atoms, 120 k-points, 960-point k-mesh for the density of states): 17 s on 16 vCPUs (Intel Xeon)."]}}